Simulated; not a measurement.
{"material": "amorphous Hf₅₅Sr₂₅La₂₀ oxide", "family": "amorphous high-κ oxides", "design": {"base": "Hf", "second": "Sr", "second_percent": 25, "third": "La", "third_percent": 20, "fourth": null, "fourth_percent": 0, "nitrogen": 0}, "nominal_atomic_percent": {"Hf": 20.75, "La": 7.55, "O": 62.26, "Sr": 9.43}, "method": "One cell of this glass, which learned potentials quenched from the melt and DFT then relaxed. One cell's values scatter about the glass's. Springs kept the hot anions from pairing. So fast a quench leaves more disorder than a real glass has, and the composition may really crystallise or unmix. VASP then calculated the cells in r²SCAN+rVV10 at one k-point, without spin. A cell counts as relaxed if no force is over 0.15 eV/Å. A learned potential proposes how the ions follow a strain or a field, and directions in which it slides are pinned. That can leave one cell's modulus a fifth too high. The moduli are Voigt's averages, an upper bound. Neighbours are counted within 1.32 times the cation's usual distance to its three nearest anions, and their means are over the cations. The mean bond length averages each kind of bond's median. The formation energy is from the elements' crystals and molecules, whose runs had their own cutoff and k-meshes, with no correction. The electrons' responses are plain r²SCAN's. The spectrum is of independent electrons on a finer mesh, with the empty bands raised by HSE06's shift. Tauc's line is fitted where α is 30,000 to 200,000 per cm, and no gap is given where it ends well below the cells' lowest transitions. The index is at 633 nm, from ε∞ in a finite field, with that spectrum's dispersion.", "check_against_measurements": {"summary": "Against measurements on dense films and bulk glasses of oxides and oxynitrides, this method's mean error, and its root-mean-square error in a change, were: density 1% low and 5% (45 cases); Young's modulus 18% low and 21% (29 cases); index 1% high and 3% (34 cases); dielectric constant κ 3% low and 37% (76 cases); Tauc gap 13% low and 23% (31 cases, and 1 with no value). Over amorphous materials of all sorts, they were 1% high and 2% for 50 bond lengths, and 1% high and 13% for 53 coordination numbers. No formation energy or thermal conductivity was compared.", "properties": {"density": {"bar": "met", "least_change_taken_as_resolved": "12%"}, "Young's modulus": {"bar": "missed, with an error in a change of 21% (23% among films), against a bar of 11% and 64% for predicting no change", "least_change_taken_as_resolved": "26%"}, "refractive index": {"bar": "missed, with an error in a change of 4.1% among films, against a bar of 3.5% and 19% for predicting no change", "least_change_taken_as_resolved": "7%"}, "dielectric constant κ": {"bar": "missed, with an error in a change of 37% (45% among films), against a bar of 15% and 90% for predicting no change", "least_change_taken_as_resolved": "57%"}, "Tauc gap": {"bar": "missed, with an error in a change of 23%, against a bar of 9% and 39% for predicting no change", "least_change_taken_as_resolved": "26%"}, "mean bond length": {"bar": "missed, with an error in a change of 2.7% among films, against a bar of 2% and 22% for predicting no change", "least_change_taken_as_resolved": "4%"}, "mean coordination number": {"bar": "missed, with an error in a change of 13% (15% among films), against a bar of 10% and 69% for predicting no change", "least_change_taken_as_resolved": "17%"}}}, "atoms_in_the_cell": {"Hf": 21, "La": 8, "O": 64, "Sr": 10}, "density_g_per_cm3": 7.078, "youngs_modulus_gpa": 78.921, "mean_coordination": 6.077, "mean_bond_length_angstrom": 2.278, "formation_energy_ev_per_atom": -3.636, "static_dielectric_constant": 17.39, "refractive_index": 1.955, "tauc_gap_ev": 5.503, "bulk_modulus_gpa": 91.796, "shear_modulus_gpa": 29.086, "electronic_dielectric_constant": 3.716, "hse06_gap_between_levels_at_gamma_ev": 5.103, "failures": [], "structure_from_the_learned_potential": {"cubic_cell_side_angstrom": 11.673, "positions_angstrom": {"Hf": [[3.403, 8.04, 9.979], [11.508, 11.583, 1.835], [5.055, 6.193, 0.664], [3.654, 7.234, 6.845], [8.97, 4.355, 7.191], [9.256, 2.616, 1.562], [1.772, 6.144, 0.87], [0.373, 6.295, 6.671], [1.385, 10.882, 5.12], [2.411, 8.922, 2.19], [6.842, 0.52, 11.339], [5.097, 10.734, 4.386], [1.187, 10.178, 11.031], [0.693, 9.636, 7.968], [3.78, 10.384, 7.377], [5.971, 4.765, 6.449], [9.365, 9.899, 6.829], [1.28, 2.775, 3.009], [0.737, 3.04, 6.875], [2.443, 1.214, 8.875], [8.212, 6.483, 0.987]], "La": [[7.194, 7.511, 4.357], [7.581, 3.702, 10.356], [3.257, 1.186, 0.697], [3.013, 4.61, 9.112], [6.032, 2.898, 2.877], [10.042, 1.062, 9.23], [6.653, 0.895, 7.825], [10.986, 8.221, 3.88]], "O": [[5.155, 7.978, 10.921], [5.801, 0.8, 4.005], [3.35, 11.351, 5.375], [10.463, 3.193, 6.187], [8.618, 0.033, 6.52], [4.23, 0.38, 8.395], [0.584, 0.595, 3.884], [3.248, 2.217, 2.857], [2.452, 9.771, 9.256], [0.855, 7.471, 2.031], [1.503, 9.322, 3.926], [10.952, 3.21, 2.632], [3.949, 10.045, 2.816], [6.459, 9.49, 3.61], [7.343, 5.091, 8.218], [5.185, 6.856, 5.538], [11.173, 6.141, 4.987], [0.632, 5.461, 11.114], [1.875, 0.291, 10.571], [5.931, 2.857, 6.907], [8.942, 8.921, 5.078], [7.315, 2.039, 0.899], [2.815, 2.645, 10.355], [1.674, 10.634, 1.334], [3.366, 6.039, 11.092], [1.754, 4.563, 2.071], [6.472, 7.125, 1.865], [0.442, 2.016, 8.639], [1.003, 1.628, 1.324], [8.788, 4.608, 1.136], [4.56, 8.578, 8.227], [3.555, 7.159, 1.931], [7.653, 10.568, 0.588], [11.38, 10.155, 5.908], [5.128, 4.142, 4.718], [1.0, 4.706, 7.788], [10.269, 5.619, 7.779], [8.951, 7.399, 11.106], [9.757, 0.792, 2.263], [2.226, 6.342, 5.79], [1.523, 3.109, 5.012], [2.418, 9.036, 6.601], [4.896, 4.55, 1.673], [5.041, 11.565, 0.128], [1.711, 11.467, 7.344], [10.64, 9.951, 2.498], [9.036, 7.023, 2.779], [10.669, 10.698, 8.322], [6.228, 2.006, 9.991], [2.333, 8.537, 11.67], [9.747, 2.464, 11.208], [11.114, 11.149, 11.546], [8.684, 2.742, 8.389], [0.071, 8.988, 9.889], [5.531, 10.469, 6.378], [8.407, 8.921, 8.214], [4.611, 5.593, 7.753], [2.432, 6.919, 8.592], [7.97, 0.018, 9.701], [11.418, 7.998, 7.382], [6.693, 5.697, 11.257], [8.28, 2.843, 3.394], [7.864, 5.113, 5.609], [2.716, 2.696, 7.496]], "Sr": [[9.798, 1.391, 4.752], [9.272, 9.731, 10.523], [9.649, 4.843, 3.795], [10.876, 6.793, 9.756], [3.432, 5.483, 3.78], [0.429, 3.097, 11.183], [5.624, 9.418, 1.157], [6.822, 7.355, 9.129], [8.397, 10.609, 2.839], [3.887, 2.127, 5.435]]}}, "structure_relaxed_by_dft": {"cubic_cell_side_angstrom": 11.661, "positions_angstrom": {"Hf": [[3.446, 8.036, 9.96], [11.549, 11.541, 1.815], [5.061, 6.062, 0.585], [3.629, 7.265, 6.832], [8.88, 4.377, 7.186], [9.24, 2.563, 1.588], [1.784, 6.062, 0.799], [0.296, 6.385, 6.637], [1.417, 10.804, 5.116], [2.386, 8.777, 2.226], [6.787, 0.454, 11.384], [5.105, 10.705, 4.4], [1.37, 10.263, 11.063], [0.769, 9.634, 8.04], [3.798, 10.417, 7.388], [5.905, 4.813, 6.451], [9.446, 9.846, 6.905], [1.323, 2.631, 2.978], [0.684, 3.061, 6.817], [2.406, 1.265, 8.838], [8.189, 6.444, 1.016]], "La": [[7.176, 7.487, 4.37], [7.492, 3.652, 10.445], [3.537, 1.703, 0.544], [2.782, 4.711, 9.06], [6.069, 2.928, 2.948], [9.99, 1.068, 9.19], [6.639, 0.943, 7.852], [10.874, 8.249, 3.796]], "O": [[5.196, 7.908, 10.919], [5.813, 0.776, 3.93], [3.369, 11.369, 5.385], [10.375, 3.197, 6.174], [8.672, 0.03, 6.711], [4.226, 0.486, 8.298], [0.679, 0.6, 3.845], [3.333, 2.358, 2.92], [2.564, 9.807, 9.249], [0.846, 7.351, 1.993], [1.405, 9.231, 3.934], [11.023, 3.217, 2.427], [3.913, 9.797, 2.988], [6.471, 9.484, 3.583], [7.238, 5.116, 8.173], [5.206, 6.872, 5.604], [11.17, 6.184, 4.923], [0.687, 5.443, 10.943], [2.205, 0.325, 10.607], [5.916, 2.87, 6.827], [8.92, 8.915, 5.141], [7.321, 1.903, 0.988], [2.673, 2.784, 10.277], [1.587, 10.446, 1.429], [3.369, 6.057, 10.993], [1.776, 4.408, 1.863], [6.399, 6.957, 1.897], [0.408, 1.979, 8.554], [1.202, 1.515, 1.297], [8.656, 4.543, 1.21], [4.578, 8.568, 8.21], [3.523, 6.924, 1.896], [7.585, 10.457, 0.59], [11.311, 10.337, 5.853], [5.067, 4.217, 4.671], [0.845, 4.75, 7.705], [10.156, 5.71, 7.71], [9.04, 7.405, 11.207], [9.828, 0.794, 2.328], [2.175, 6.385, 5.794], [1.474, 3.188, 4.955], [2.413, 9.101, 6.557], [5.0, 4.169, 1.135], [4.982, 11.601, 0.322], [1.736, 11.451, 7.383], [10.515, 9.915, 2.32], [8.994, 6.952, 2.823], [10.745, 10.687, 8.393], [6.076, 1.959, 10.116], [2.53, 8.609, 0.038], [9.677, 2.473, 11.21], [11.253, 11.281, 11.473], [8.574, 2.774, 8.42], [0.239, 8.989, 9.959], [5.56, 10.477, 6.381], [8.57, 8.861, 8.351], [4.475, 5.579, 7.724], [2.312, 7.057, 8.538], [7.937, 0.024, 9.745], [11.332, 8.136, 7.294], [6.772, 5.75, 11.18], [8.329, 2.771, 3.455], [7.813, 5.113, 5.575], [2.65, 2.761, 7.447]], "Sr": [[9.814, 1.254, 4.854], [9.37, 9.75, 10.645], [9.707, 4.762, 3.808], [10.841, 6.852, 9.717], [3.159, 5.35, 3.845], [0.357, 3.107, 11.346], [5.524, 9.345, 1.188], [6.88, 7.376, 9.149], [8.316, 10.704, 2.798], [3.881, 2.136, 5.455]]}}, "run_times": ["melt and quench on the learned potential PET-MAD-S 1.6 (with VASP's single points, to correct its pressure), 6 runs (96 to 103 atoms): 7,459 to 9,236 s each on 4 vCPUs (AMD EPYC, Intel Xeon).", "r²SCAN+rVV10 relaxation in VASP, 6 runs (96 to 103 atoms): 685 to 2,712 s each on 16 vCPUs (AMD EPYC).", "r²SCAN response to a field in VASP, 4 runs (96 to 103 atoms): 2,428 to 4,206 s each on 16 vCPUs (AMD EPYC).", "r²SCAN+rVV10 force constants in VASP, 4 runs (96 to 103 atoms): 793 to 4,722 s each on 16 vCPUs (AMD EPYC, Intel Xeon).", "r²SCAN+rVV10 elastic constants in VASP, 6 runs (96 to 103 atoms): 1,624 to 4,011 s each on 16 vCPUs (AMD EPYC).", "HSE06 levels in VASP, 4 runs (96 to 103 atoms): 426 to 1,035 s each on 16 vCPUs (AMD EPYC).", "r²SCAN optical spectrum in VASP, 4 runs (96 to 103 atoms): 1,130 to 2,276 s each on 16 vCPUs (AMD EPYC).", "r²SCAN response to a field in VASP (again, by damped steps, as the Born charges had missed their sum rule) (103 atoms): 1,940 s on 16 vCPUs (Intel Xeon)."]}